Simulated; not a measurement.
{"formula": "Y8C5", "space_group": "C2/m", "property": "orbital make-up of the electronic states", "method": {"name": "r²SCAN, with Löwdin's projections of the states", "program": "our DFT code", "known_error": "In our tests on 61 crystals, our DFT code and VASP agreed within 0.05 eV on a centre and 1 point on a share nine times in ten, but another choice of orbitals often changes a share by 10 to 60% of itself, and typically moves a centre by 0.1 eV, or by 0.3 for an early metal's d and 0.7 for a metal's p."}, "notes": ["Our DFT code projects the states on free atoms' orbitals, made orthogonal by Löwdin's method, and our own script averages over energy, so counts and shares are approximate.", "A shell's centre is the mean energy of the middle 80% of its filled states, over all its element's atoms, and its marks are the means around their 10% and 90% points. Its count includes its share of the bonds, so a formally empty shell has one too.", "Energies are from the Fermi level, and states are counted down to −17 eV. A shell may have gaps between its marks, so its centre is a mean and needn't be a level. Weight in a distant band can pull a mark far out, and the centre too.", "Densities of states are of both spins, and are converged to about 5%, except beside narrow peaks and in dips. Those at the Fermi level are averaged over about 0.1 eV, so beside a steep edge they take in its tail.", "The rest of the states lies in shells that aren't named, such as most elements' outer s, or in no orbital, as between the atoms. Most metals' empty p shells aren't projected on, so their neighbours' counts and shares take in part of that weight.", "The d shell of Y is wide enough to take in part of the neighbours' states, so its weight in the filled states and at the Fermi level can be too high."], "structure": {"cell": {"a": 12.171, "b": 7.155, "c": 8.716, "beta": 134.23}, "sites": [["Y", "4i", 0.0193, 0, 0.3197], ["Y", "4i", 0.4702, 0, 0.6605], ["Y", "8j", 0.2175, 0.2384, 0.1631], ["C", "2a", 0, 0, 0], ["C", "4h", 0, 0.2553, 0.5], ["C", "4i", 0.2723, 0, 0.0065]], "relaxed_in": "r²SCAN", "starting_structure": "a calculated one from the Alexandria database"}, "values": {"filled_shells": {"Y 4d": {"electrons_per_atom": 1.8, "centre_eV": null, "lower_mark_eV": null, "upper_mark_eV": -0.6}, "C 2p": {"electrons_per_atom": 3.4, "centre_eV": -1.81, "lower_mark_eV": -3.0, "upper_mark_eV": -1.0}}, "states_at_the_fermi_level_per_eV_per_atom": 0.13, "mean_states_per_eV_per_atom_in_ranges_from_the_fermi_level": {"−1.5 to 0 eV": 0.68, "−0.3 to 0 eV": 0.18, "0 to 0.3 eV": 0.29, "0 to 1.5 eV": 0.56}, "shares_at_the_fermi_level_percent": {"Y 4d": 74, "C 2p": 10, "the rest": 15}, "states_at_the_fermi_level_per_eV_per_atom_of_its_element": {"Y 4d": 0.15, "C 2p": 0.034}}, "ground_state": {"method": "r²SCAN", "program": "our DFT code", "energy_above_hull_meV_per_atom": null, "magnetic_order": "antiferromagnetic"}, "notes_on_the_results": {"notes": ["Part of Y 4d lies far down, among the s bands, which pull its lower mark down to −7.7 eV, and can pull its centre too, which comes out at −2.21 eV, so neither is given as a value.", "Within 1.5 eV of the Fermi level the density of states, per eV and atom and averaged over about 0.1 eV, is highest (1.44) at −1.35 eV. It stays above half of that from −2.23 to −0.93 eV, which reaches beyond those 1.5 eV. Within 1.5 eV of the Fermi level it is lowest (0.11) at −0.05 eV.", "The remaining notes are on the crystal's structure and ground state.", "The spin density's absolute value adds up to 1.68 μB per formula unit, and the moments within atomic spheres, without their signs, to 0.10. Before it's relaxed, this state lies 4.9 meV per atom below the one without spin, and 4.9 on a finer k-mesh. DFT often gives a metal weak moments that the real one lacks, so this one's may not be real.", "The lowest ferrimagnetic state lies 3.4 meV per atom above this one, with the full k-points and before either is relaxed.", "The energy above the hull has no value, since the competing phases weren't searched for spins that no one atom holds, which could lower them too. The crystal's state without spin lies at least 56 meV per atom above the hull, by our list of measured and predicted phases in the same method, and perhaps much more."]}, "run_times": {"this_property": ["Our DFT code, r²SCAN single point with density of states, 2 runs (26 atoms, 80 k-points, 576-point k-mesh for the density of states, spin-polarised): 3.9 to 5.9 min each on 16 vCPUs (Intel Xeon)."]}}